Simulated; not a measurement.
{"formula": "HfIrPdGa", "space_group": "F-43m", "property": "orbital make-up of the electronic states", "method": {"name": "r²SCAN, with Löwdin's projections of the states", "program": "our DFT code", "known_error": "In our tests on 61 crystals, our DFT code and VASP agreed within 0.05 eV on a centre and 1 point on a share nine times in ten, but another choice of orbitals often changes a share by 10 to 60% of itself, and typically moves a centre by 0.1 eV, or by 0.3 for an early metal's d and 0.7 for a metal's p."}, "notes": ["Our DFT code projects the states on free atoms' orbitals, made orthogonal by Löwdin's method, and our own script averages over energy, so counts and shares are approximate.", "A shell's centre is the mean energy of the middle 80% of its filled states, over all its element's atoms, and its marks are the means around their 10% and 90% points. Its count includes its share of the bonds, so a formally empty shell has one too.", "Energies are from the Fermi level, and states are counted down to −12 eV, or −17 for Hf 5d, Ga 4s and Ga 4p. A shell may have gaps between its marks, so its centre is a mean and needn't be a level. Weight in a distant band can pull a mark far out, and the centre too.", "Densities of states are of both spins, and are converged to about 5%, except beside narrow peaks and in dips. Those at the Fermi level are averaged over about 0.1 eV, so beside a steep edge they take in its tail.", "The rest of the states lies in shells that aren't named, such as most elements' outer s, or in no orbital, as between the atoms. Most metals' empty p shells aren't projected on, so their neighbours' counts and shares take in part of that weight.", "These states are calculated without spin–orbit coupling, which would split Hf 5d and Ir 5d."], "structure": {"cell": {"a": 6.343}, "sites": [["Hf", "4a", 0, 0, 0], ["Ir", "4c", 0.25, 0.25, 0.25], ["Pd", "4d", 0.75, 0.75, 0.75], ["Ga", "4b", 0.5, 0.5, 0.5]], "relaxed_in": "r²SCAN", "starting_structure": "a calculated one from the Alexandria database"}, "values": {"filled_shells": {"Hf 5d": {"electrons_per_atom": 2.9, "centre_eV": -3.6, "lower_mark_eV": -6.7, "upper_mark_eV": -0.7}, "Ir 5d": {"electrons_per_atom": 8.0, "centre_eV": -3.23, "lower_mark_eV": -5.2, "upper_mark_eV": -1.6}, "Pd 4d": {"electrons_per_atom": 9.2, "centre_eV": -4.01, "lower_mark_eV": -5.5, "upper_mark_eV": -2.0}, "Ga 4s": {"electrons_per_atom": 1.1, "centre_eV": -7.6, "lower_mark_eV": -9.3, "upper_mark_eV": -2.2}, "Ga 4p": {"electrons_per_atom": 2.4, "centre_eV": -4.09, "lower_mark_eV": -6.6, "upper_mark_eV": -0.8}}, "states_at_the_fermi_level_per_eV_per_atom": 0.5, "mean_states_per_eV_per_atom_in_ranges_from_the_fermi_level": {"−1.5 to 0 eV": 0.38, "−0.3 to 0 eV": 0.44, "0 to 0.3 eV": 0.57, "0 to 1.5 eV": 0.4}, "shares_at_the_fermi_level_percent": {"Ir 5d": 27, "Hf 5d": 24, "Ga 4p": 21, "Pd 4d": 17, "Ga 4s": 2, "the rest": 9}, "states_at_the_fermi_level_per_eV_per_atom_of_its_element": {"Hf 5d": 0.47, "Ir 5d": 0.53, "Pd 4d": 0.34, "Ga 4s": 0.049, "Ga 4p": 0.41}}, "ground_state": {"method": "r²SCAN", "program": "our DFT code", "energy_above_hull_meV_per_atom": 84, "magnetic_order": "none"}, "notes_on_the_results": {"notes": ["Within 1.5 eV of the Fermi level the density of states, per eV and atom and averaged over about 0.1 eV, is highest (0.66) at −0.60 eV. It stays above half of that from −0.97 to +0.88 eV. Within 1.5 eV of the Fermi level it is lowest (0.089) at −1.20 eV."]}, "run_times": {"this_property": ["Our DFT code, r²SCAN single point with density of states (4 atoms, 10×10×10 k-mesh, 18×18×18 k-mesh for the density of states): 53 s on 4 vCPUs (Intel Xeon)."]}}